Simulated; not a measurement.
{"formula": "Au5Bi2", "space_group": "C2/m", "property": "plasma frequency and Fermi velocity", "method": {"name": "r²SCAN", "program": "The DFT code and BoltzTraP2 26.3.1", "known_error": "In our tests on 28 metals, its plasma frequencies missed the measured ones by 13% in the median and were mostly too high, most of all in the magnets Fe and FeSn, at 1.7 and 2.6 times the measured."}, "notes": ["BoltzTraP2 interpolated the bands from 12178 irreducible k-points. The sums over the Fermi surface are at 300 K, without spin–orbit coupling. The plasma frequency is Drude's, unscreened. All electrons are taken to have one mean free path λ, which isn't calculated. Correlations that make electrons heavier are left out."], "values": {"plasma_frequency_eV": 3.86, "rms_fermi_velocity_1e5_m_per_s": 6.08, "resistivity_times_mean_free_path_1e-16_ohm_m2": 21.5, "lowest_plasma_frequency_eV": 3.16, "highest_plasma_frequency_eV": 4.2, "resistivity_times_mean_free_path_along_best_axis_1e-16_ohm_m2": 18.5, "resistivity_times_mean_free_path_along_worst_axis_1e-16_ohm_m2": 29.1}, "structure": {"cell": {"a": 14.231, "b": 5.824, "c": 8.017, "beta": 113.97}, "sites": [["Au", "4g", 0, 0.2419, 0], ["Au", "4i", 0.1341, 0, 0.8666], ["Au", "4i", 0.3493, 0, 0.5513], ["Au", "8j", 0.2111, 0.2477, 0.2016], ["Bi", "4i", 0.1197, 0, 0.4838], ["Bi", "4i", 0.4273, 0, 0.2444]], "relaxed_in": "r²SCAN", "starting_structure": "a calculated one, made by putting other elements into a structure from the Materials Project or the Crystallography Open Database and relaxing it with the learned potential PET-OMat"}, "ground_state": {"method": "r²SCAN", "program": "dft", "energy_above_hull_meV_per_atom": 59, "magnetic_order": "none"}, "notes_on_the_results": {"notes": ["The plasma frequency is 4.20 eV at 15° from a, 4.14 along b and 3.16 at 15° from the normal to the ab plane, with a root mean square of 3.86. On their own k-mesh, these sums have 0.34 states per eV and atom at the Fermi level.", "The resistivity times λ is 18.5 × 10⁻¹⁶ Ω m² at 14° from a, 19.7 along b and 29.1 at 14° from the normal to the ab plane, with a harmonic mean of 21.5."]}, "run_times": {"this_property": ["r²SCAN single point with band energies, 28 runs (14 atoms, 200 k-points): from 29 s (bands at 86 k-points) to 2.6 min (bands at 937 k-points) on 16 vCPUs (Intel Xeon), summing to 42 min.", "BoltzTraP2, band interpolation and Boltzmann transport, 4 runs (14 atoms, 5 bands): from 4 s (86 irreducible k-points) to 9 s (1,414 irreducible k-points) on 4 vCPUs (AMD EPYC), summing to 22 s.", "BoltzTraP2, band interpolation and Boltzmann transport, 2 runs (14 atoms, 5 bands): 46 s (4,237 irreducible k-points) and 6.7 min (12,178 irreducible k-points) on 32 vCPUs.", "Together these used 15 vCPU-hours."]}}